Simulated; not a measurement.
{"what": "The least recoil energy that knocks Ti off a surface, as in sputtering and in the ion step of plasma atomic layer etching", "surface": "TiN(111), with a full layer of O in the places of the next N", "kick": "It's given to the Ti atom, along the outward normal.", "series": "Other records change the material, its ending, the modifier, its coverage, the kicked atoms or the angle.", "method": "Born–Oppenheimer molecular dynamics in plane-wave PAW DFT, with r²SCAN in VASP, a cutoff of 400 eV and no dipole correction. It has a shifted 2×2 mesh, Gaussian smearing of 0.2 eV, whose free energy it follows, and the PAW files N, O and Ti_pv.", "search": "The kicked atoms are given one common velocity, and the rest start still, at 0 K. Velocity Verlet moves them on VASP's forces, with no thermostat and a time step that keeps each move under about 0.1 Å. As bonds stretch, the electrons are solved again from spin-polarised starts, and a lower state is taken. A trial near the threshold then goes back to about where that state became the lower. The energy that it still gains is added to the outward motion of the kicked atoms and their ligands. A trial ends once the leading atom has turned back, or has come clear, with whatever it carries, by 2.5 Å more than the covalent radii's sum and at least 4 Å, or by 0.8 Å less once it's over the whole slab and pulled by under 0.2 eV/Å. One that does neither in 1.6 ps or 700 steps, or that nears the slab's next image, counts as not leaving. One that is clear counts as leaving if it has energy to spare. That is its kinetic energy along the normal, less the binding that remains and the numerical drift of the total energy, of which a hot molecule, or one with atoms that weren't kicked, is charged only its rise's share. The binding comes from the slab and the fragment calculated apart, each neutral and as it stands. Kicks are tried until one that takes it off and one that doesn't lie within 6%. That assumes that a stronger kick never does less, which can fail where the atom runs into others or can take them with it.", "limits": "This is one site and one direction, and counts only the first flight. What leaves is taken to be neutral, and the electrons stay in their lowest state that was found. Their total spin is free to change, which a real flight may be too quick for, and would then cost more. There are no vibrations, which would spread the threshold, and no spin–orbit coupling, which would lower it for a heavy open-shell atom. It isn't the ion energy at which sputtering begins, since an ion passes on only part of its energy, and that has to be turned outwards.", "check_against_measurements": "Three thresholds in r²SCAN were checked against electron-beam damage. A threshold's largest part is the energy to free an atom, which was checked by 24 elements' cohesive energies, without zero-point or spin–orbit terms. In r²SCAN those are a mean of 0.36 eV (6%) off, and the differences between elements 0.51 eV (25%), of which 94% have the right sign. The three thresholds meet the marks that were set beforehand, and those differences miss theirs, of 20%. Neither check has a surface of this sort, so it's unchecked.", "slab": "Ti₄₈N₃₆O₂₄, over 93 Å². The slab was cut from the bulk crystal, with 7 atomic layers, of which 4 are Ti. The lowest 3 are held at the bulk's places. A held layer of O covers its back. The full, ordered layer is an idealised ending. Its lattice is r²SCAN+rVV10's, from our DFT code. Its free atoms were relaxed in r²SCAN in VASP, to a largest force of 0.03 eV/Å.", "threshold_in_r²SCAN": {"no_threshold": "The search was stopped unfinished, for want of computing time. A kick of 13.21 eV took the Ti off, as Ti. The threshold may be much lower."}, "the_kicked_atoms": {"about": "In r²SCAN, before the kick. Bonds are judged by distance, up to 1.25 times the covalent radii's sum, but none is counted between a compound's cations, and only one for an H on a non-metal. Bader's charges scatter by about 0.1 e between like atoms.", "kicked_mass_Da": 47.9, "depth_of_the_Ti_under_the_highest_atom_Å": 0.93, "bonds_to_the_rest_Å": {"Ti–N": [2.12, 2.13, 2.13], "Ti–O": [1.95, 1.95, 1.98]}, "in_the_way": "Going straight, a kicked Ti would pass 1.72 Å from O 84. They're 1.95 Å apart at rest, and their covalent radii sum to 2.26. So it probably has to squeeze past, and the threshold may not be a measure of its bonds alone.", "Bader_charges_e": {"the_kicked_Ti": 2.02, "mean_of_the_atoms_that_hold_it": {"N": -1.75, "O": -1.14}}}, "frozen_removal_energy": {"about": "The energy to take the kicked atoms far away with every atom frozen, theirs and the slab's, as single points on the r²SCAN structure. The slab and the free atoms are each neutral, and each the lowest that a few starting spins led to. The other methods start from r²SCAN's electronic states, and only rVV10 has long-range dispersion. Nothing relaxes, so it's more than a desorption energy.", "eV": {"r²SCAN": 10.98, "r²SCAN+rVV10": 11.3, "PBEsol": 12.3, "RPBE": 10.1}, "the_methods": "agree that it costs energy", "spread_eV": 2.19, "spread_%_of_r²SCAN's": 20.0, "moments_in_r²SCAN_μB": {"free Ti": 4, "the slab that is left": 0.0}, "note": "That is r²SCAN's lowest state of the free atom, but the real one's has 2 unpaired electrons, by ASE's table."}, "trials_in_r²SCAN": [{"kick_eV": 13.21, "outcome": "Ti leaves", "after_fs": 119, "steps_calculated": 64, "highest_rise_Å": 4.76, "kinetic_energy_along_the_normal_eV": 0.86, "binding_that_remains_eV": 0.8, "spare_eV": 0.05, "gained_by_changes_of_spin_state_eV": 0.02, "drift_of_the_total_energy_%_of_the_kick": 0.1}, {"kick_eV": 14.3, "outcome": "Ti leaves", "after_fs": 113, "steps_calculated": 66, "highest_rise_Å": 5.2, "kinetic_energy_along_the_normal_eV": 2.0, "binding_that_remains_eV": 0.79, "spare_eV": 1.14, "gained_by_changes_of_spin_state_eV": 0.03, "drift_of_the_total_energy_%_of_the_kick": 0.4}, {"kick_eV": 15.67, "outcome": "Ti leaves", "after_fs": 113, "steps_calculated": 63, "highest_rise_Å": 5.63, "kinetic_energy_along_the_normal_eV": 2.87, "binding_that_remains_eV": 0.73, "spare_eV": 2.25, "drift_of_the_total_energy_%_of_the_kick": -0.7}], "the_slowest_flight_that_left": {"about": "In r²SCAN, after the kick of 13.21 eV. The rise, the kinetic energy and the pull are along the normal, for the centre of mass of the kicked atoms with any ligands that hung on them, less any that have broken away. Their moment is that within the PAW spheres, which hold only part of it.", "columns": ["fs", "rise_Å", "kinetic_energy_eV", "the_cell's_potential_energy_eV", "pull_back_eV_per_Å", "moment_μB"], "rows": [[7.48, 0.54, 12.18, 0.95, 3.26, 0.0], [15.41, 1.08, 10.85, 1.68, 1.26, 0.0], [22.24, 1.53, 10.68, 1.54, 0.71, 0.8], [30.65, 2.06, 9.19, 3.1, 4.74, 1.0], [38.47, 2.51, 6.82, 5.34, 5.54, 1.43], [49.91, 3.03, 3.94, 7.68, 5.47, 1.78], [65.52, 3.54, 1.9, 7.34, 1.92, 2.23], [85.17, 4.05, 1.48, 9.1, 0.67, 2.31], [107.63, 4.54, 0.96, 9.81, 0.77, 2.3]], "hardest_pull_eV_per_Å": 5.7, "at_a_rise_of_Å": 2.33, "as_Ti_comes_clear": {"angle_from_the_normal_deg": 2, "kinetic_energy_of_its_sideways_motion_eV": 0.0, "kinetic_energy_of_the_slab_eV": 3.49, "largest_move_of_an_atom_of_the_slab_Å": 0.27}}, "tests_of_the_method": {"The frozen removal energy in r²SCAN on a shifted 3×3 mesh": {"eV": 11.02, "difference_eV": 0.04, "difference_%": 0.3}}, "structure": {"about": "In Å, with atoms counted from 0.", "cell": [[10.347, 0.0, 0.0], [-5.174, 8.961, 0.0], [0.0, 0.0, 23.2]], "symbols": ["Ti", "Ti", "Ti", "Ti", "Ti", "Ti", "Ti", "Ti", "Ti", "Ti", "Ti", "Ti", "N", "N", "N", "N", "N", "N", "N", "N", "N", "N", "N", "N", "Ti", "Ti", "Ti", "Ti", "Ti", "Ti", "Ti", "Ti", "Ti", "Ti", "Ti", "Ti", "N", "N", "N", "N", "N", "N", "N", "N", "N", "N", "N", "N", "Ti", "Ti", "Ti", "Ti", "Ti", "Ti", "Ti", "Ti", "Ti", "Ti", "Ti", "Ti", "N", "N", "N", "N", "N", "N", "N", "N", "N", "N", "N", "N", "Ti", "Ti", "Ti", "Ti", "Ti", "Ti", "Ti", "Ti", "Ti", "Ti", "Ti", "Ti", "O", "O", "O", "O", "O", "O", "O", "O", "O", "O", "O", "O", "O", "O", "O", "O", "O", "O", "O", "O", "O", "O", "O", "O"], "positions": [[-1.725, 2.987, 2.95], [-1.725, 5.974, 2.95], [-4.312, 7.468, 2.95], [0.862, 1.494, 2.95], [0.862, 4.481, 2.95], [3.449, 0.0, 2.95], [3.449, 2.987, 2.95], [3.449, 5.974, 2.95], [0.862, 7.468, 2.95], [6.036, 1.494, 2.95], [6.036, 4.481, 2.95], [8.623, 0.0, 2.95], [0.0, 2.987, 4.17], [0.0, 5.974, 4.17], [-2.587, 7.468, 4.17], [2.587, 1.494, 4.17], [2.587, 4.481, 4.17], [5.174, 0.0, 4.17], [5.174, 2.987, 4.17], [5.174, 5.974, 4.17], [2.587, 7.468, 4.17], [7.761, 1.494, 4.17], [-2.587, 4.481, 4.17], [0.0, 0.0, 4.17], [-0.862, 1.494, 5.389], [-0.862, 4.481, 5.389], [-3.449, 5.974, 5.389], [1.725, 0.0, 5.389], [1.725, 2.987, 5.389], [-0.862, 7.468, 5.389], [4.312, 1.494, 5.389], [4.312, 4.481, 5.389], [1.725, 5.974, 5.389], [6.898, 0.0, 5.389], [6.898, 2.987, 5.389], [4.312, 7.468, 5.389], [0.863, 1.494, 6.621], [0.863, 4.481, 6.621], [-1.724, 5.975, 6.621], [3.449, 0.0, 6.621], [3.449, 2.987, 6.621], [0.863, 7.468, 6.621], [6.036, 1.494, 6.621], [6.036, 4.481, 6.621], [3.45, 5.974, 6.621], [8.623, 0.0, 6.621], [-1.724, 2.988, 6.621], [-4.311, 7.468, 6.621], [0.0, 0.0, 7.839], [0.0, 2.987, 7.839], [-2.587, 4.48, 7.839], [-2.587, 7.467, 7.839], [2.586, 1.493, 7.839], [0.0, 5.974, 7.839], [5.173, 0.0, 7.839], [5.174, 2.987, 7.839], [2.587, 4.48, 7.839], [2.587, 7.467, 7.839], [7.76, 1.493, 7.839], [5.174, 5.974, 7.839], [1.725, 0.0, 9.087], [1.725, 2.987, 9.087], [-0.862, 4.481, 9.087], [-0.862, 7.468, 9.087], [4.312, 1.493, 9.087], [1.725, 5.974, 9.087], [6.898, 0.0, 9.087], [6.898, 2.987, 9.087], [4.312, 4.481, 9.087], [4.311, 7.468, 9.087], [-0.862, 1.494, 9.087], [-3.449, 5.974, 9.087], [6.042, 7.477, 10.335], [0.868, 1.503, 10.335], [8.629, 2.997, 10.336], [-1.719, 5.984, 10.335], [-1.719, 8.971, 10.335], [0.868, 4.49, 10.335], [0.868, 7.478, 10.336], [6.042, 1.504, 10.336], [3.455, 2.997, 10.335], [3.455, 5.984, 10.336], [3.455, 8.971, 10.336], [6.042, 4.491, 10.335], [-2.589, 7.464, 11.268], [2.585, 1.49, 11.268], [-0.002, 2.983, 11.268], [-0.002, 5.971, 11.268], [5.172, -0.004, 11.268], [2.585, 4.477, 11.268], [2.585, 7.464, 11.268], [7.758, 1.49, 11.268], [5.172, 2.983, 11.268], [5.171, 5.97, 11.268], [-0.003, -0.004, 11.268], [-2.589, 4.477, 11.268], [6.898, 2.987, 2.0], [6.898, 0.0, 2.0], [4.312, 7.468, 2.0], [4.312, 4.481, 2.0], [4.312, 1.494, 2.0], [1.725, 5.974, 2.0], [1.725, 2.987, 2.0], [1.725, 0.0, 2.0], [-0.862, 7.468, 2.0], [-0.862, 4.481, 2.0], [-0.862, 1.494, 2.0], [-3.449, 5.974, 2.0]], "held_atoms": [0, 1, 2, 3, 4, 5, 6, 7, 8, 9, 10, 11, 12, 13, 14, 15, 16, 17, 18, 19, 20, 21, 22, 23, 24, 25, 26, 27, 28, 29, 30, 31, 32, 33, 34, 35, 96, 97, 98, 99, 100, 101, 102, 103, 104, 105, 106, 107], "kicked_atoms": [72], "direction_of_the_kick": [0, 0, 1], "moves_of_over_0.2_Å_by_the_end_of_the_trial_at_13.21_eV": {"N 60": [0.1, 0.17, 0.0], "N 69": [-0.2, 0.01, -0.01], "Ti 72": [-0.02, -0.06, 4.76], "Ti 73": [0.01, -0.15, 0.2], "Ti 75": [-0.13, 0.06, 0.2], "Ti 76": [-0.13, -0.07, 0.19], "Ti 81": [0.11, 0.08, 0.2], "Ti 82": [0.12, -0.08, 0.2], "Ti 83": [0.01, 0.14, 0.2], "O 84": [0.2, 0.0, 0.16], "O 93": [-0.09, -0.16, 0.2], "O 94": [-0.1, 0.17, 0.16]}}, "run_times": ["r²SCAN relaxation in VASP (108 atoms): 2,317 s on 32 vCPUs (AMD EPYC).", "single point in VASP (r²SCAN), 7 runs (107 to 108 atoms): 428 to 1,861 s each on 32 vCPUs (AMD EPYC, Intel Xeon).", "single points of a free atom or molecule in VASP, in several spin states (r²SCAN) (1 atoms): 1,972 s on 16 vCPUs (AMD EPYC).", "a leg of a r²SCAN trajectory in VASP, 21 runs (108 atoms): 4,632 to 17,653 s each on 32 vCPUs (AMD EPYC, Intel Xeon).", "single points in VASP (r²SCAN, r²SCAN+rVV10, PBEsol, RPBE), 2 runs (107 to 108 atoms): 1,009 to 1,180 s each on 32 vCPUs (AMD EPYC, Intel Xeon).", "single points of a free atom or molecule in VASP, in several spin states (r²SCAN, r²SCAN+rVV10, PBEsol, RPBE) (1 atoms): 1,097 s on 16 vCPUs (AMD EPYC).", "r²SCAN single point in VASP, with Bader's charges by critic2 (108 atoms): 552 s on 32 vCPUs (AMD EPYC)."]}